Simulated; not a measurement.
{"series": "Exchange of iPr in Te(iPr)2 with a co-reactant, in the gas", "what_changes": "the co-reactant", "about": "These values are gathered from the members' own records, and the series may have further members that aren't given here. A pair of members is compared in the methods that have both. The methods disagree on it if two put it in opposite orders, each by more than any stated margin, and it's otherwise too close to tell if one is within that margin. Signs are counted likewise. A percentage is null where the mean size is within the margin. Agreement between methods doesn't show that they're right.", "quantities": [{"quantity": "the reaction's enthalpy at 298 K, in kJ/mol", "methods_and_checks": ["Single points, in Gaussian bases, on PBE0-D3(BJ) structures, with shared vibrational and spin–orbit terms. CCSD(T) is in a triple-zeta basis, with MP2's correction to quadruple zeta. A member may never have been made. The check that follows covers only the members that are marked as within it. On 30 measured exchange enthalpies (nearly all the mean, per ligand, of replacing all of a centre's halides, methyls or hydrides with HF or water), ωB97M-V is off by a mean of 5 kJ/mol (11%), and passes the marks that were set beforehand."], "members": [{"member": "HF, which leaves F on the centre and gives H–iPr", "ωB97M-V": 4.1, "PBE0-D3(BJ)": 13.3, "r²SCAN-D4": 1.9, "ωB97M(2)": 10.8, "CCSD(T)": 23.1}, {"member": "NH3, which leaves NH2 on the centre and gives H–iPr", "ωB97M-V": 20.8, "PBE0-D3(BJ)": 22.6, "r²SCAN-D4": 19.0, "ωB97M(2)": 23.0, "CCSD(T)": 26.5}, {"member": "H2O, which leaves OH on the centre and gives H–iPr", "ωB97M-V": 23.4, "PBE0-D3(BJ)": 28.3, "r²SCAN-D4": 19.8, "ωB97M(2)": 26.0, "CCSD(T)": 33.5}], "agreement": {"margin": 4.0, "all methods": {"on_each_member's_sign": {"agree": 2, "disagree": 0, "too_close_to_tell": 1}, "on_each_pair's_order": {"agree": 1, "disagree": 0, "too_close_to_tell": 2}}, "PBE0-D3(BJ) against ωB97M-V": {"on_each_member's_sign": {"agree": 3, "disagree": 0}, "on_each_pair's_order": {"agree": 2, "disagree": 0, "too_close_to_tell": 1}, "mean_difference": 5.3, "mean_absolute_difference_as_percent_of_the_mean_size": 32.9, "mean_absolute_difference_in_changes_between_members_as_percent_of_their_mean_size": 38.3}, "r²SCAN-D4 against ωB97M-V": {"on_each_member's_sign": {"agree": 2, "disagree": 0, "too_close_to_tell": 1}, "on_each_pair's_order": {"agree": 2, "disagree": 0, "too_close_to_tell": 1}, "mean_difference": -2.53, "mean_absolute_difference_as_percent_of_the_mean_size": 15.7, "mean_absolute_difference_in_changes_between_members_as_percent_of_their_mean_size": 9.3}, "ωB97M(2) against ωB97M-V": {"on_each_member's_sign": {"agree": 3, "disagree": 0}, "on_each_pair's_order": {"agree": 2, "disagree": 0, "too_close_to_tell": 1}, "mean_difference": 3.83, "mean_absolute_difference_as_percent_of_the_mean_size": 23.8, "mean_absolute_difference_in_changes_between_members_as_percent_of_their_mean_size": 23.3}, "CCSD(T) against ωB97M-V": {"on_each_member's_sign": {"agree": 3, "disagree": 0}, "on_each_pair's_order": {"agree": 1, "disagree": 0, "too_close_to_tell": 2}, "mean_difference": 11.6, "mean_absolute_difference_as_percent_of_the_mean_size": 72.0, "mean_absolute_difference_in_changes_between_members_as_percent_of_their_mean_size": 68.9}}}, {"quantity": "the saddle point's enthalpy over the separate reactants at 298 K, in kJ/mol", "methods_and_checks": ["Single points, in Gaussian bases, on PBE0-D3(BJ) structures, with shared vibrational and spin–orbit terms. CCSD(T) is in a triple-zeta basis, with MP2's correction to quadruple zeta. A member may never have been made. The check that follows covers only the members that are marked as within it. A check on 9 measured activation energies (of β-hydride elimination from alkyls of B, Al and Ga, and of the decay of SiH4, Si2H6 and GeH4) missed its marks, as only 5 gave a saddle in PBE0. With ωB97M-V added for such saddles, 9 of the same cases give one, and ωB97M-V is off by a mean of 10 kJ/mol (6.3%), and most on Si2H6, whose saddle lies under its products. Its changes between like molecules are 83% off, and too few are clear for a verdict. Any complex of the two reactants isn't calculated here. Where a Lewis acid meets a base such as NH3 or H2O, the barrier from their complex can be higher by 100 kJ/mol or more."], "members": [{"member": "HF, which leaves F on the centre and gives H–iPr", "ωB97M-V": 208.9, "PBE0-D3(BJ)": 200.3, "r²SCAN-D4": 183.7, "ωB97M(2)": 216.6, "CCSD(T)": 225.4}, {"member": "NH3, which leaves NH2 on the centre and gives H–iPr", "ωB97M-V": 248.9, "PBE0-D3(BJ)": 228.7, "r²SCAN-D4": 222.2, "ωB97M(2)": 252.9, "CCSD(T)": 252.4}, {"member": "H2O, which leaves OH on the centre and gives H–iPr", "ωB97M-V": 244.3, "PBE0-D3(BJ)": 229.6, "r²SCAN-D4": 215.5, "ωB97M(2)": 249.3, "CCSD(T)": 251.8}], "agreement": {"margin": 4.0, "all methods": {"on_each_member's_sign": {"agree": 3, "disagree": 0}, "on_each_pair's_order": {"agree": 2, "disagree": 0, "too_close_to_tell": 1}}, "PBE0-D3(BJ) against ωB97M-V": {"on_each_member's_sign": {"agree": 3, "disagree": 0}, "on_each_pair's_order": {"agree": 2, "disagree": 0, "too_close_to_tell": 1}, "mean_difference": -14.5, "mean_absolute_difference_as_percent_of_the_mean_size": 6.2, "mean_absolute_difference_in_changes_between_members_as_percent_of_their_mean_size": 29.0}, "r²SCAN-D4 against ωB97M-V": {"on_each_member's_sign": {"agree": 3, "disagree": 0}, "on_each_pair's_order": {"agree": 3, "disagree": 0}, "mean_difference": -26.9, "mean_absolute_difference_as_percent_of_the_mean_size": 11.5, "mean_absolute_difference_in_changes_between_members_as_percent_of_their_mean_size": 9.0}, "ωB97M(2) against ωB97M-V": {"on_each_member's_sign": {"agree": 3, "disagree": 0}, "on_each_pair's_order": {"agree": 2, "disagree": 0, "too_close_to_tell": 1}, "mean_difference": 5.57, "mean_absolute_difference_as_percent_of_the_mean_size": 2.4, "mean_absolute_difference_in_changes_between_members_as_percent_of_their_mean_size": 9.2}, "CCSD(T) against ωB97M-V": {"on_each_member's_sign": {"agree": 3, "disagree": 0}, "on_each_pair's_order": {"agree": 2, "disagree": 0, "too_close_to_tell": 1}, "mean_difference": 9.17, "mean_absolute_difference_as_percent_of_the_mean_size": 3.9, "mean_absolute_difference_in_changes_between_members_as_percent_of_their_mean_size": 32.5}}}]}